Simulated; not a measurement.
{"formula": "WNiIr2", "space_group": "Pmmm", "property": "plasma frequency and Fermi velocity", "method": {"name": "r²SCAN", "program": "The DFT code and BoltzTraP2 26.3.1", "known_error": "In our tests on 28 metals, its plasma frequencies missed the measured ones by 13% in the median and were mostly too high, most of all in the magnets Fe and FeSn, at 1.7 and 2.6 times the measured."}, "notes": ["BoltzTraP2 interpolated the bands from 585 irreducible k-points. The sums over the Fermi surface are at 300 K, without spin–orbit coupling. The plasma frequency is Drude's, unscreened. All electrons are taken to have one mean free path λ, which isn't calculated. Correlations that make electrons heavier are left out.", "These are the figures of the magnetic order that is given, and can change much with that order."], "caution": "The crystal's structure or ground state is in some doubt; see the notes after the results.", "structure": {"cell": {"a": 2.738, "b": 3.691, "c": 5.438}, "sites": [["W", "1a", 0, 0, 0], ["Ni", "1c", 0, 0, 0.5], ["Ir", "2t", 0.5, 0.5, 0.2607]], "relaxed_in": "r²SCAN", "starting_structure": "a calculated one from the Alexandria database"}, "values": {"plasma_frequency_eV": 5.5, "rms_fermi_velocity_1e5_m_per_s": 4.3, "resistivity_times_mean_free_path_1e-16_ohm_m2": 7.7, "lowest_plasma_frequency_eV": 4.07, "highest_plasma_frequency_eV": 7.09, "resistivity_times_mean_free_path_along_best_axis_1e-16_ohm_m2": 4.82, "resistivity_times_mean_free_path_along_worst_axis_1e-16_ohm_m2": 13.6, "spin_polarisation_of_current_percent": 11}, "ground_state": {"method": "r²SCAN", "program": "dft", "energy_above_hull_meV_per_atom": 101, "magnetic_order": "ferromagnetic", "kind_of_order_is_decided_in_this_method": false}, "notes_on_the_results": {"notes": ["The plasma frequency is 7.09 eV along a, 4.89 along b and 4.07 along c, with a root mean square of 5.50.", "The resistivity times λ is 4.82 × 10⁻¹⁶ Ω m² along a, 9.21 along b and 13.6 along c, with a harmonic mean of 7.70.", "The mean plasma frequency is 4.09 eV for the majority spin and 3.68 eV for the minority spin, which add in squares. In these sums the two spins have 0.29 and 0.57 states per eV and atom, with root-mean-square velocities of 5.48 and 3.54 × 10⁵ m/s. With one relaxation time, the current's spin polarisation is 11%, in favour of the majority spin.", "The remaining notes are on the crystal's structure and ground state.", "The crystal lies 101 meV per atom above another structure of this formula, one from our own calculations in space group Pmmn.", "The magnetic order is undecided, since the lowest states are too close to rank with confidence. DFT often gives a metal weak moments that the real one lacks, so this one's may not be real.", "Spin–orbit coupling takes the ground state's largest spin moment from 0.36 to 0.17 μB."]}, "run_times": {"this_property": ["r²SCAN single point with band energies, 3 runs (4 atoms, 3,900 k-points, spin-polarised): from 21 s (bands at 585 k-points) to 35 s (bands at 230 k-points) on 16 vCPUs (Intel Xeon), summing to 79 s.", "BoltzTraP2, band interpolation and Boltzmann transport, 2 runs (4 atoms): 17 s (14 bands, 230 irreducible k-points) and 22 s (15 bands, 585 irreducible k-points) on 4 vCPUs (AMD EPYC).", "Together these used 24 vCPU-minutes."]}}